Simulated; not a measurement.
{"formula": "GeNb2O6", "space_group": "R3m", "property": "relaxed structure and formation energy", "method": {"name": "r²SCAN", "program": "dft", "known_error": "On oxides and halides in our tests, it missed measured formation enthalpies by 0.07 eV per atom and volumes by 1% on average. Its competing phases and elements may have used one too. Put on one zero, their energies agreed within 0.13 meV per atom in nine of ten, but about one magnetic run in fifty ended in another state."}, "notes": ["A learned potential took the relaxation's first steps, and DFT finished it. No distortion of lower symmetry was looked for, except any that an order of spins or orbitals brings, so the crystal may be unstable against one.", "The hull is built from a list of measured and predicted phases of these elements, in the same method. Most of those were relaxed by a learned potential and then loosely by DFT, which in a few left the potential's cell as it was.", "In our tests the cohesive energies of 22 transition metals missed by 0.4 eV per atom on average, and a compound carries its elements' errors in proportion.", "A label such as Ge1 counts that element's sites, in the structure's order.", "The gap in r²SCAN is typically 20 to 30% too narrow, by our tests."], "values": {"formation_energy_eV_per_atom": -2.475, "energy_above_hull_meV_per_atom": 75, "cohesive_energy_eV_per_atom": 6.23, "band_gap_eV": 2.23, "gap_is_direct": true, "least_direct_gap_eV": 2.23, "density_g_per_cm3": 4.81, "volume_Å3_per_atom": 13.59, "magnetic_order": "none", "dimensions_of_bonding": 3, "is_polar": true, "nearest_neighbours_Å": {"Nb–O": 1.82, "Ge–O": 2.0}, "neighbours": {"Ge1 and Ge3": "3 O at 2.00 to 2.02 Å [GeO₃ trigonal pyramid]", "Ge2": "3 O at 2.08 Å [GeO₃ trigonal pyramid]", "Nb": "6 O at 1.82 to 2.25 Å [NbO₆ octahedron, uneven bonds, angles 81 to 99°]", "O1": "2 Ge at 2.02 and 2.08 Å and 2 Nb at 2.25 Å", "O2 and O3": "2 Nb at 1.89 to 1.90 Å (140 to 158° apart)", "O4": "1 Ge at 2.00 Å and 2 Nb at 2.08 Å", "O5": "2 Nb at 1.82 and 2.12 Å (154° apart)"}, "shortest_distances_of_other_pairs_Å": {"Ge–Ge": 2.73, "Nb–Nb": 3.23, "Ge–Nb": 3.67}, "lowest_mixture_of_other_formulas": [{"formula": "Nb2O5", "space_group": "C2/c", "share_of_atoms": 0.778, "formation_energy_eV_per_atom": -2.889, "structure_is_from": "the Materials Project"}, {"formula": "GeO2", "space_group": "P4_2/mnm", "share_of_atoms": 0.167, "formation_energy_eV_per_atom": -1.818, "structure_is_from": "the Materials Project"}, {"formula": "Ge", "share_of_atoms": 0.056}], "energy_above_that_mixture_meV_per_atom": 75}, "structure": {"cell": {"a": 10.513, "c": 11.497}, "sites": [["Ge", "3a", 0, 0, 0], ["Ge", "3a", 0, 0, 0.2375], ["Ge", "3a", 0, 0, 0.5761], ["Nb", "18c", 0.0156, 0.3389, 0.1217], ["O", "9b", 0.0839, 0.9161, 0.1143], ["O", "9b", 0.155, 0.845, 0.7712], ["O", "9b", 0.1826, 0.8174, 0.4978], ["O", "9b", 0.2366, 0.7634, 0.1602], ["O", "18c", 0.0503, 0.3803, 0.9675]], "relaxed_in": "r²SCAN", "before_relaxation": {"source": "a guess, made by putting other elements into another crystal's structure, and relaxing or resizing it with learned potentials", "space_group": "R3m", "cell": {"a": 10.464, "c": 11.573}, "sites": [["Ge", "3a", 0, 0, 0], ["Ge", "3a", 0, 0, 0.2356], ["Ge", "3a", 0, 0, 0.5761], ["Nb", "18c", 0.0159, 0.3398, 0.1184], ["O", "9b", 0.0845, 0.9155, 0.1136], ["O", "9b", 0.1541, 0.8459, 0.7679], ["O", "9b", 0.1827, 0.8173, 0.4981], ["O", "9b", 0.2373, 0.7627, 0.1585], ["O", "18c", 0.0509, 0.3813, 0.9663]]}}, "notes_on_the_results": {"notes": ["Through their 3 O, Ge1 and Ge2 each share a face with 1 Ge, and corners with 6 Nb. Through its 3 O, Ge3 shares corners with 6 Nb. Through its 6 O, Nb shares an edge with 1 Nb, and corners with 3 Ge and 4 Nb (Nb–O–Nb 140 to 158°).", "The formation energy is relative to diamond Ge, bcc Nb and O₂ molecules.", "Another structure of this formula, one built by analogy with a form of SnNb₂O₆, in space group Cc, lies 57 meV per atom below the crystal. That structure has a formation energy of −2.533 eV per atom and 12.7 Å³ per atom, and is listed with 18 atoms in its primitive cell. On its own mesh of k-points, that structure's gap is 2.1 eV in r²SCAN.", "The relaxed crystal is itself among the listed phases, one built by analogy with a form of PbNb₂O₆.", "No moments survive from a start with parallel spins.", "The band gap is direct, at a point near k = (0.33, 0.34, 0.45). The valence bands are as high at a point near k = (0.07, 0.33, 0.33), to within 0.01 eV. The conduction bands are as low at a point near k = (0.33, 0.33, 0), to within 0.01 eV. Here k is in the reciprocal axes of the conventional cell."]}, "run_times": {"relaxation_and_ground_state": ["The learned potential PET-MAD, first guess at the structure, which DFT may not use (27 atoms): 15 s on 4 vCPUs (Intel Xeon).", "r²SCAN single point, 2 runs (27 atoms): 25 s (32 k-points, spin-polarised) and 46 s (112 k-points) on 4 vCPUs (AMD EPYC).", "r²SCAN relaxation (27 atoms, 32 k-points, 7 steps): 13 s on 16 vCPUs (AMD EPYC).", "r²SCAN single point with band energies, 3 runs (27 atoms, 32 k-points): from 16 s (bands at 34 k-points) to 20 s (bands at 44 k-points) on 16 vCPUs (AMD EPYC), summing to 52 s.", "Together these used 23 vCPU-minutes."]}}